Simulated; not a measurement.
{"material": "amorphous La₂O₃", "defect": "Ni in place of La", "method": "These results are calculated by density functional theory, in the hybrid HSE06 unless a key names another functional. The film is modelled by 6 periodic cells, with no surface, which were chosen from 9 for a low energy and a wide gap. First the learned potential PET-MAD-S 1.6 quenched them from the melt at about 400 K/ps, with springs to keep hot anions from pairing. r²SCAN then aged each by keeping whichever of over 100 local disturbances lowered it, and r²SCAN+rVV10 relaxed it to zero stress. Plain r²SCAN then relaxed its atoms once more. Each site is a random La atom of a cell. The film only relaxes about the defect, and isn't melted or annealed with it, so an impurity that was there during growth may be bonded otherwise. Our plane-wave PAW DFT code relaxed each charge at fixed volume and spin, first in r²SCAN (500 eV) from distorted starts and from the neighbouring charges' structures, and then in HSE06 (450 eV) from the best of those, at Γ. Spin–orbit coupling and zero-point motion are left out. Charged cells have Kumagai and Oba's correction, and vertical levels that of Gake et al., both in our own code, with the film's dielectric constants from perturbation theory in r²SCAN, at Γ in one to three of its cells.", "known_error": "In our tests, mostly on vacancies, H and main-group guests in oxides and nitrides, a site's thermodynamic level in HSE06 moved by 0.05 eV in VASP at the same structures (root mean square), by 0.2 in a cell four times as large, and by 0.2 with 60% more starts, which moved a mean of six sites by 0.1. Most hardly moved, and a few by 1 eV or more. Those starts moved HSE06's vertical levels by 0.4 eV, and formation energies in both HSE06 and r²SCAN by 0.2, apart from two sites in Si₃N₄. Where we compared them, HSE06's gaps of such cells lay from about 1.5 eV under measured ones (SiO₂ and AlN) to about 1 over (Nb₂O₅), so whether a level near an edge is in a real film's gap isn't settled.", "check_against_measurements": "In HSE06, eleven vertical levels in amorphous oxides were 0.9 eV from measured absorption, photoemission and detrapping energies (root mean square), which misses our bar of 0.6, though an absorption also has the attraction that these leave out. The error in a change was 1.2 eV, against 2.1 for predicting none. HSE06's thermodynamic levels in two silicate glasses failed against redox potentials in melts: under 80% of pairs were in order, and changes were worse than predicting none. A melt compensates each charge and these cells don't, and the errors follow the defect's charge, by about 1 eV for each unit.", "definitions": "A level is the Fermi level at which two relaxed charges are equal in energy, whatever barrier lies between them. A vertical level keeps the atoms of its first charge, and has no attraction between electron and hole. Each method's edges are its own highest filled and lowest empty levels of the same cell with nothing added. They can be tail states, and they and the film's own traps can lie on the miscoordinated atoms that a fast quench leaves. U is the level at which a charge gains an electron less that at which it loses one. It is given only at sites where every carrier is on or beside the defect, and the spin on the Ni changes in both steps with no bond between anions made or broken, so its mean needn't be the difference of the mean levels. A carrier counts as spread if under about half of it lies in a sphere of 15 atoms' volume. So small a cell can't hold a shallow, hydrogen-like state. A state with no unpaired electron is spin-restricted. Each method has its own state of each charge, which is the lowest that it found, except that one with a spread carrier has to be 0.7 eV lower to count, and one with a carrier trapped elsewhere 0.5 eV. Charges that weren't tried can be lower, as the film itself can trap further carriers. A bond is any contact within 0.45 Å of the covalent radii's sum that no third atom bridges at over 80°. Formation energies have the Fermi level at the method's own valence edge, and exchange atoms with fcc Ni and double hcp La. They leave out what the glass itself gained, where undoing the defect shows a gain. If the Ni held all the change, its formal valence would be the charge plus 3.", "charges_tried": ["+1", "0", "−1", "−2"], "sites": 5, "further_sites_left_out_as_their_cells_began_to_crystallise_in_the_search": ["site 2 of 6"], "levels": [{"charges": "+1/0", "above_valence_edge_in_hse06_ev": {"mean": 0.95, "standard_deviation": 0.36, "sites": 5}, "below_conduction_edge_in_hse06_ev": {"mean": 3.8, "standard_deviation": 0.42, "sites": 5}, "above_valence_edge_by_site_in_hse06_ev": [0.81, 0.58, 0.88, 0.92, 1.54], "above_valence_edge_where_all_carriers_are_on_or_beside_the_defect_in_hse06_ev": {"mean": 0.95, "standard_deviation": 0.41, "sites": 4}, "above_valence_edge_in_r2scan_ev": {"mean": 0.37, "standard_deviation": 0.16, "sites": 5}, "notes_on_hse06": ["At 1 of the 5 sites the spin changes on the atoms beside the Ni, and hardly on the Ni itself.", "At 1 of the 5 sites a carrier lies mainly on the film's atoms beyond the defect's first neighbours at charge +1, in a trap that the film has anyway or that the defect made."]}, {"charges": "0/−1", "above_valence_edge_in_hse06_ev": {"mean": 1.48, "standard_deviation": 0.2, "sites": 5}, "below_conduction_edge_in_hse06_ev": {"mean": 3.26, "standard_deviation": 0.17, "sites": 5}, "above_valence_edge_by_site_in_hse06_ev": [1.51, 1.38, 1.65, 1.67, 1.19], "above_valence_edge_in_r2scan_ev": {"mean": 1.21, "standard_deviation": 0.25, "sites": 5}}, {"charges": "−1/−2", "above_valence_edge_in_hse06_ev": {"mean": 3.39, "standard_deviation": 0.38, "sites": 5}, "below_conduction_edge_in_hse06_ev": {"mean": 1.36, "standard_deviation": 0.33, "sites": 5}, "above_valence_edge_by_site_in_hse06_ev": [3.44, 3.19, 3.83, 3.63, 2.84], "above_valence_edge_in_r2scan_ev": {"mean": 2.58, "standard_deviation": 0.39, "sites": 5}}, {"charges": "+1/−1", "above_valence_edge_in_hse06_ev": {"mean": 1.21, "standard_deviation": 0.15, "sites": 5}, "below_conduction_edge_in_hse06_ev": {"mean": 3.53, "standard_deviation": 0.2, "sites": 5}, "above_valence_edge_by_site_in_hse06_ev": [1.16, 0.98, 1.26, 1.3, 1.36], "above_valence_edge_where_all_carriers_are_on_or_beside_the_defect_in_hse06_ev": {"mean": 1.19, "standard_deviation": 0.17, "sites": 4}, "above_valence_edge_in_r2scan_ev": {"mean": 0.79, "standard_deviation": 0.18, "sites": 5}, "notes_on_hse06": ["At 1 of the 5 sites a carrier lies mainly on the film's atoms beyond the defect's first neighbours at charge +1, in a trap that the film has anyway or that the defect made."]}], "vertical_levels": [{"from_charge": "+1", "to_charge": "0", "above_valence_edge_in_hse06_ev": {"mean": 2.64, "standard_deviation": 1.19, "sites": 4}, "below_conduction_edge_in_hse06_ev": {"mean": 2.11, "standard_deviation": 1.28, "sites": 4}, "above_valence_edge_by_site_in_hse06_ev": [2.09, 2.14, 1.92, null, 4.42], "notes_on_hse06": ["At 1 of the 5 sites there is no value, as a carrier lay away from the defect, the orbital nearest the gap wasn't the defect's, the changed state wasn't found on it, or a calculation failed. The mean leaves such sites out."]}, {"from_charge": "0", "to_charge": "−1", "above_valence_edge_in_hse06_ev": {"mean": 2.86, "standard_deviation": 0.28, "sites": 5}, "below_conduction_edge_in_hse06_ev": {"mean": 1.88, "standard_deviation": 0.33, "sites": 5}, "above_valence_edge_by_site_in_hse06_ev": [2.53, 2.69, 3.14, 3.16, 2.78]}, {"from_charge": "−1", "to_charge": "0", "above_valence_edge_in_hse06_ev": {"mean": 0.28, "standard_deviation": 0.12, "sites": 4}, "below_conduction_edge_in_hse06_ev": {"mean": 4.49, "standard_deviation": 0.16, "sites": 4}, "above_valence_edge_by_site_in_hse06_ev": [0.23, 0.14, 0.41, 0.36, null], "notes_on_hse06": ["At 1 of the 5 sites there is no value, as a carrier lay away from the defect, the orbital nearest the gap wasn't the defect's, the changed state wasn't found on it, or a calculation failed. The mean leaves such sites out."]}, {"from_charge": "−1", "to_charge": "−2", "above_valence_edge_in_hse06_ev": {"mean": 4.79, "standard_deviation": 0.53, "sites": 4}, "below_conduction_edge_in_hse06_ev": {"mean": -0.03, "standard_deviation": 0.43, "sites": 4}, "above_valence_edge_by_site_in_hse06_ev": [5.12, 4.88, 5.13, null, 4.02], "notes_on_hse06": ["At 3 of the 5 sites it lies within the conduction band.", "At 1 of the 5 sites there is no value, as a carrier lay away from the defect, the orbital nearest the gap wasn't the defect's, the changed state wasn't found on it, or a calculation failed. The mean leaves such sites out."]}, {"from_charge": "−2", "to_charge": "−1", "above_valence_edge_in_hse06_ev": {"mean": 2.07, "standard_deviation": 0.28, "sites": 5}, "below_conduction_edge_in_hse06_ev": {"mean": 2.68, "standard_deviation": 0.19, "sites": 5}, "above_valence_edge_by_site_in_hse06_ev": [2.32, 1.84, 2.3, 2.18, 1.7]}], "u_by_charge_in_hse06_ev": {"0": {"mean": 0.73, "standard_deviation": 0.05, "sites": 2}, "−1": {"mean": 1.91, "standard_deviation": 0.19, "sites": 5}}, "states_in_hse06": [{"charge": "+1", "sites_by_where_its_carriers_lie": {"on or beside the defect": 4, "some trapped elsewhere in the film": 1}, "sites_where_it_is_the_lowest_of_the_charges_tried_somewhere_in_the_gap": 5, "sites_by_unpaired_electrons": {"2": 3, "0": 1, "4": 1}, "sites_by_element_with_most_spin": {"Ni": 4}, "sites_with_a_new_bond_between_anions": {"O–O": 1}, "the_guests_spin_and_bonds_are_of": "the 4 of these sites with no carrier elsewhere", "spin_on_the_added_Ni_where_the_state_has_unpaired_electrons": {"mean": 1.72, "standard_deviation": 0.35, "sites": 3}, "bonds_of_the_added_Ni": {"O": {"mean_number": 4.5, "mean_length_angstrom": 1.89}}, "formation_energy_in_r2scan_ev": {"mean": 6.51, "standard_deviation": 0.59, "sites": 5}}, {"charge": "0", "sites_by_where_its_carriers_lie": {"on or beside the defect": 5}, "sites_where_it_is_the_lowest_of_the_charges_tried_somewhere_in_the_gap": 4, "sites_by_unpaired_electrons": {"1": 4, "3": 1}, "sites_by_element_with_most_spin": {"Ni": 5}, "spin_on_the_added_Ni_where_the_state_has_unpaired_electrons": {"mean": 1.18, "standard_deviation": 0.49, "sites": 5}, "bonds_of_the_added_Ni": {"O": {"mean_number": 4.4, "mean_length_angstrom": 1.89}}, "formation_energy_in_r2scan_ev": {"mean": 6.88, "standard_deviation": 0.49, "sites": 5}}, {"charge": "−1", "sites_by_where_its_carriers_lie": {"on or beside the defect": 5}, "sites_where_it_is_the_lowest_of_the_charges_tried_somewhere_in_the_gap": 5, "sites_by_unpaired_electrons": {"2": 5}, "sites_by_element_with_most_spin": {"Ni": 5}, "spin_on_the_added_Ni_where_the_state_has_unpaired_electrons": {"mean": 1.73, "standard_deviation": 0.03, "sites": 5}, "bonds_of_the_added_Ni": {"O": {"mean_number": 4.0, "mean_length_angstrom": 2.01}}, "formation_energy_in_r2scan_ev": {"mean": 8.09, "standard_deviation": 0.55, "sites": 5}}, {"charge": "−2", "sites_by_where_its_carriers_lie": {"on or beside the defect": 5}, "sites_where_it_is_the_lowest_of_the_charges_tried_somewhere_in_the_gap": 5, "sites_by_unpaired_electrons": {"1": 5}, "sites_by_element_with_most_spin": {"Ni": 5}, "spin_on_the_added_Ni_where_the_state_has_unpaired_electrons": {"mean": 0.95, "standard_deviation": 0.01, "sites": 5}, "bonds_of_the_added_Ni": {"O": {"mean_number": 3.2, "mean_length_angstrom": 2.02}, "La": {"mean_number": 0.2, "mean_length_angstrom": 3.05}}, "formation_energy_in_r2scan_ev": {"mean": 10.67, "standard_deviation": 0.78, "sites": 5}}], "film": {"cells": 6, "atoms_in_a_cell": {"La": 42, "O": 63}, "atoms_of_all_its_cells_by_number_of_bonds_in_r2scan": {"La": {"5": 21, "6": 139, "7": 86, "8": 6}, "O": {"3": 15, "4": 277, "5": 82, "6": 4}}, "density_in_r2scan_rvv10_g_per_cm3": 6.2, "static_dielectric_constant_in_r2scan": 27.33, "electronic_dielectric_constant_in_r2scan": 4.31, "gap_in_hse06_ev": 4.76, "gap_in_r2scan_ev": 3.74, "cells_found_to_trap_one_hole_stably_with_nothing_added_in_hse06": "6 of 6", "level_of_that_hole_above_valence_edge_in_hse06_ev": {"mean": 0.87, "standard_deviation": 0.08, "sites": 6}, "cells_found_to_trap_one_electron_stably_with_nothing_added_in_hse06": "6 of 6", "level_of_that_electron_above_valence_edge_in_hse06_ev": {"mean": 4.09, "standard_deviation": 0.18, "sites": 6}}, "run_times": ["a batch of r²SCAN relaxations in our DFT code, 183 runs (105 atoms): 15 to 990 s each on 16 vCPUs (AMD EPYC, Intel Xeon).", "a batch of HSE06 relaxations in our DFT code, 52 runs (105 atoms): 57 to 1,889 s each on 16 vCPUs (AMD EPYC, Intel Xeon).", "a batch of HSE06 single points in our DFT code, 6 runs (105 atoms): 486 to 983 s each on 16 vCPUs (AMD EPYC)."]}